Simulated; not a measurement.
{"formula": "KAgS2O7", "space_group": "P-1", "property": "relaxed structure and formation energy", "method": {"name": "r²SCAN", "program": "dft", "known_error": "On oxides and halides in our tests, it missed measured formation enthalpies by 0.07 eV per atom and volumes by 1% on average. Its competing phases and elements may have used any of our builds. Put on one zero, their energies agreed within 0.13 meV per atom in nine of ten, but about one magnetic run in fifty ended in another state."}, "notes": ["A learned potential took the relaxation's first steps, and DFT finished it. No distortion of lower symmetry was looked for, except any that an order of spins or orbitals brings, so the crystal may be unstable against one.", "The hull is built from a list of measured and predicted phases of these elements, in the same method. Most of those were relaxed by a learned potential and then loosely by DFT, which in a few left the potential's cell as it was.", "In our tests the cohesive energies of 22 transition metals missed by 0.4 eV per atom on average, and a compound carries its elements' errors in proportion.", "A label such as S1 counts that element's sites, in the structure's order.", "The formation energy is relative to bcc K, fcc Ag, orthorhombic S₈ and O₂ molecules.", "Our list of phases has no other structure of this formula, so none was compared.", "r²SCAN puts Cu's and Ag's filled d levels too high, so such a compound's gap is typically 0.8 to 1.5 eV too narrow, and can close."], "values": {"formation_energy_eV_per_atom": -1.446, "energy_above_hull_meV_per_atom": 0, "cohesive_energy_eV_per_atom": 4.13, "band_gap_eV": 3.51, "gap_is_direct": true, "least_direct_gap_eV": 3.51, "density_g_per_cm3": 3.41, "volume_Å3_per_atom": 14.32, "magnetic_order": "none", "dimensions_of_bonding": 3, "is_polar": false, "nearest_neighbours_Å": {"S–O": 1.44, "Ag–O": 2.37, "K–O": 2.73}, "neighbours": {"K": "9 O at 2.73 to 3.34 Å [2 more O at 3.71 to 3.78 Å]", "Ag": "6 O at 2.37 to 2.74 Å and 1 Ag at 3.19 Å [AgO₆ octahedron, uneven bonds, angles 73 to 112°]", "S1 and S2": "4 O (3 at 1.44 to 1.46 and 1 at 1.64 to 1.65 Å)", "O1": "1 S at 1.46 Å, 2 Ag at 2.45 and 2.55 Å and 1 K at 2.87 Å", "O2": "1 S at 1.46 Å, 1 Ag at 2.43 Å (S–O–Ag 129°) and 2 K at 2.77 and 3.21 Å", "O3": "1 S at 1.44 Å, 1 Ag at 2.74 Å and 1 K at 2.76 Å", "O4": "2 S at 1.64 and 1.65 Å (128° apart)", "O5": "1 S at 1.44 Å and 3 K (1 at 2.73, 1 at 2.99 and 1 at 3.34 Å)", "O6 and O7": "1 S at 1.45 Å, 1 Ag at 2.37 to 2.39 Å (S–O–Ag 131 to 132°) and 1 K at 2.86 to 2.87 Å"}, "shortest_distances_of_other_pairs_Å": {"K–S": 3.63, "K–Ag": 3.75}, "lowest_mixture_of_other_formulas": [{"formula": "Ag2S2O7", "space_group": "P-1", "share_of_atoms": 0.5, "formation_energy_eV_per_atom": -1.082, "structure_is_from": "the Materials Project"}, {"formula": "K2S2O7", "space_group": "C2/c", "share_of_atoms": 0.5, "formation_energy_eV_per_atom": -1.808, "structure_is_from": "the Materials Project"}], "energy_above_that_mixture_meV_per_atom": -1}, "structure": {"cell": {"a": 6.049, "b": 7.298, "c": 7.278, "alpha": 98.74, "beta": 90.51, "gamma": 97.18}, "sites": [["K", "2i", 0.2071, 0.2812, 0.4386], ["Ag", "2i", 0.191, 0.1358, 0.9212], ["S", "2i", 0.2808, 0.6625, 0.8924], ["S", "2i", 0.2999, 0.7792, 0.3007], ["O", "2i", 0.1067, 0.7799, 0.8687], ["O", "2i", 0.134, 0.9059, 0.2873], ["O", "2i", 0.2341, 0.4738, 0.7962], ["O", "2i", 0.2694, 0.6244, 0.1093], ["O", "2i", 0.2529, 0.6578, 0.4386], ["O", "2i", 0.4728, 0.1294, 0.6925], ["O", "2i", 0.5029, 0.7553, 0.8687]], "relaxed_in": "r²SCAN", "before_relaxation": {"source": "a guess, made by putting other elements into another crystal's structure, and relaxing or resizing it with learned potentials", "space_group": "P-1", "cell": {"a": 6.106, "b": 7.358, "c": 7.417, "alpha": 101.48, "beta": 90.53, "gamma": 95.19}, "sites": [["K", "2i", 0.219, 0.2723, 0.4375], ["Ag", "2i", 0.1963, 0.1508, 0.912], ["S", "2i", 0.2785, 0.6698, 0.8905], ["S", "2i", 0.2951, 0.7693, 0.2997], ["O", "2i", 0.111, 0.7977, 0.8787], ["O", "2i", 0.12, 0.8928, 0.3066], ["O", "2i", 0.2272, 0.4851, 0.7828], ["O", "2i", 0.2635, 0.6236, 0.0994], ["O", "2i", 0.2673, 0.6411, 0.4241], ["O", "2i", 0.4865, 0.1338, 0.6945], ["O", "2i", 0.4996, 0.7533, 0.8733]]}}, "notes_on_the_results": {"notes": ["Through its 6 O, Ag shares an edge with 1 Ag, and corners with 6 S. Through its 4 O, S1 shares corners with 4 Ag and 1 S (S–O–S 128°). Through its 4 O, S2 shares corners with 2 Ag and 1 S (S–O–S 128°). That count leaves out K.", "No moments survive from a start with parallel spins.", "The band gap is direct, at Γ. The valence bands are as high at the zone-boundary point k = (0, 0.5, 0), to within 0.01 eV. Here k is in the reciprocal axes of the conventional cell."]}, "run_times": {"relaxation_and_ground_state": ["The learned potential PET-MAD, first guess at the structure, which DFT may not use (22 atoms): 12 s on 4 vCPUs (Intel Xeon).", "r²SCAN single point, 2 runs (22 atoms): 8 s (36 k-points, spin-polarised) and 8 s (120 k-points) on 16 vCPUs (AMD EPYC).", "r²SCAN relaxation (22 atoms, 36 k-points, 10 steps): 25 s on 16 vCPUs (Intel Xeon).", "r²SCAN single point with band energies, 2 runs (22 atoms, 36 k-points): 14 s (bands at 61 k-points) and 31 s (bands at 139 k-points) on 16 vCPUs (Intel Xeon).", "Together these used 24 vCPU-minutes."]}}